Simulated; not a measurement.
{"formula": "RbCuC2", "space_group": "P4_2/mmc", "property": "band gap under pressure", "method": {"name": "r²SCAN, from cells of slightly less and more volume with the shape and atoms relaxed, at 0 K", "program": "dft", "known_error": "In our tests of r²SCAN on nine mostly stiff crystals without moments, the gap's dE/d ln V was on average 1.0 eV from the measured one and its dE/dP 7 meV per GPa, though a soft crystal's error per GPa can be many times that."}, "notes": ["The remaining notes are on the crystal's structure and ground state.", "In an intermetallic compound, boride, carbide or silicide of a transition metal, the gap in r²SCAN can be too wide as well as too narrow."], "values": {"gap_slope_with_pressure_meV_per_GPa": -103, "gap_slope_with_log_volume_eV": 1.76, "least_direct_gap_slope_with_log_volume_eV": 1.76, "hydrostatic_bulk_modulus_GPa": 17.2}, "structure": {"cell": {"a": 4.892, "c": 8.334}, "sites": [["Rb", "2e", 0, 0, 0.25], ["Cu", "2b", 0.5, 0.5, 0], ["C", "4k", 0.1274, 0.5, 0.5]], "relaxed_in": "r²SCAN", "starting_structure": "a measured one from the Crystallography Open Database"}, "ground_state": {"method": "r²SCAN", "program": "dft", "energy_above_hull_meV_per_atom": 264, "band_gap_eV": 2.02, "magnetic_order": "none"}, "notes_on_the_results": {"notes": ["With 2% less and more volume (steps of 0.02 in ln V), and the shape and atoms relaxed, the pressure changes by +0.35 and −0.34 GPa, which is a bulk modulus of 17.2 GPa. Each 1% of volume changes a by 0.06% and c by 0.88%.", "The r²SCAN gap changes by −36 meV when squeezed and by +35 meV when stretched, so dE/d ln V is 1.76 eV and dE/dP is −102.5 meV per GPa.", "The gap stays direct, so the least direct gap has nearly the same slope."]}, "run_times": {"this_property": ["r²SCAN relaxation in a fixed cell, 5 runs (8 atoms, 192 k-points): from 17 s (1 step) to 33 s (4 steps) on 4 vCPUs (Intel Xeon), summing to 1.8 min.", "r²SCAN single point with band energies, 3 runs (8 atoms, 75 k-points, bands at 34 k-points): 14 to 15 s each on 4 vCPUs (Intel Xeon), summing to 43 s.", "Together these used 10 vCPU-minutes."]}}